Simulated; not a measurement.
{"formula": "LaPd2In", "space_group": "Pmma", "property": "optical response and colour of a metal", "method": {"name": "r²SCAN", "program": "dft", "known_error": "In our tests on 21 metals, its reflectance near 633 nm missed the measured one by 4 percentage points in the median, but by 19 to 28 in copper, TiN and AuAl₂, and in an earlier test by 38 in VN."}, "notes": ["The spectrum is that of independent particles, without local fields or spin–orbit coupling. The free electrons' damping isn't calculated, but taken as 0.1 eV. The transitions between bands are smeared by 0.1 eV, and their lifetimes, which would smooth peaks and dips, are left out.", "A reflectance is a flat surface's at normal incidence, and the colour is that of its mirror reflection in daylight. They and ε are means over polarisations. The film is free-standing and has that mean ε, and the sunlight is AM1.5G. The sphere is far smaller than the wavelength, and a value for a range is a mean over photon energy. The dip is the lowest clear local minimum from 390 to 750 nm, and its place is only rough.", "r²SCAN misplaces the f levels of La, so the transitions from or to them are unreliable.", "The lowest plasmon is taken as the first energy at which ε₁ rises through zero with an ε₂ under 2, or under 5 if that zero is sharp. The strongest peak of energy loss can lie far higher. Over 8 eV ε₁ often grazes zero, so the plasmon can be many eV wide, and another zero could have counted. Its energy hasn't been tested against measurement."], "structure": {"cell": {"a": 5.611, "b": 4.432, "c": 7.132}, "sites": [["La", "2e", 0.25, 0, 0.262], ["Pd", "2b", 0, 0.5, 0], ["Pd", "2e", 0.25, 0, 0.8427], ["In", "2f", 0.25, 0.5, 0.6337]], "relaxed_in": "r²SCAN", "starting_structure": "a calculated one from the Alexandria database"}, "values": {"unscreened_plasma_energy_of_free_electrons_eV": 4.28, "least_unscreened_plasma_energy_over_polarisations_eV": 3.65, "polarisation_of_plasmon_and_onset": "along b", "lowest_plasmon_eV": 10.49, "interband_onset_eV": null, "reflectance_percent": {"450 nm": 46, "550 nm": 51, "633 nm": 54, "650 nm": 54}, "permittivity_at_633_nm": {"ε1": -2.2, "ε2": 18}, "dip_in_reflectance": {"wavelength_nm": 460, "reflectance_percent": 45}, "interband_ε2": {"0.5 eV": 48, "0.75 eV": 44, "1 eV": 29, "1.25 eV": 23, "1.5 eV": 22, "2 eV": 17, "3 eV": 14, "5 eV": 7.4}, "plasmonic_quality_−ε1/ε2_at_633_nm": 0.12, "colour_CIELAB": {"L*": 77, "a*": 1, "b*": 5, "C*": 5}, "sunlight_absorbed_by_an_opaque_piece_percent": 42, "daylight_through_a_10_nm_film_percent": 29, "width_of_hyperbolic_range_eV": 0.0, "absorption_of_a_small_sphere_in_water_um2_per_um3": {"400 to 700 nm": 18, "700 to 1350 nm": 6.1}, "mean_interband_ε2_from_800_to_2500_nm": 32}, "ground_state": {"method": "r²SCAN", "program": "dft", "energy_above_hull_meV_per_atom": 15, "magnetic_order": "none"}, "notes_on_the_results": {"notes": ["The free electrons' plasma energy is 4.28 eV (4.2 along a, 4.9 along b and 3.7 along c). The plasmon is given for light polarised along b, where the crystal conducts best. With the transitions between bands, the lowest plasmon lies at 10.49 eV, where that polarisation's ε₁ rises through zero and ε₂, with the free electrons' part, is 1.3.", "For light polarised along b, the ε₂ of the transitions between bands is already over 1 at 0.3 eV, the lowest energy that is looked at, so no onset is given. A clear window, in which it stays under 1 just above the plasmon, is looked for only where the plasmon lies under 5 eV.", "At 633 nm, depending on the polarisation, it reflects 56% along a, 55% along b and 51% along c, a contrast of 5 points.", "The absorption of a small sphere of it in water has no strong, clear peak between 0.5 and 5 eV, but rises to 72 μm² per μm³ by 5 eV. The sphere's plasmon needs ε₁ near −3.5 and a small ε₂.", "From 2.16 eV to 3.83 eV, ε₁ is negative for one polarisation and positive for another, and that is the widest of several such stretches. But to count as hyperbolic it has to be larger in size than ε₂ in both, and no such range is 0.05 eV wide. Within that stretch it comes nearest at 2.92 eV, where ε is −0.19 + 18i along a, −3.0 + 11i along b and 4.1 + 13i along c.", "The remaining notes are on the crystal's structure and ground state.", "The crystal lies 15 meV per atom above another structure of this formula, a measured one (COD 2000487) in space group P6_3/mmc."]}, "run_times": {"this_property": ["r²SCAN single point with independent-particle optics (8 atoms, 336 k-points, 168-point k-mesh for the optics, 157 bands, k·p interpolation between the k-points): 90 s on 4 vCPUs (AMD EPYC)."]}}